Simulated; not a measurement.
{"formula": "Ga2GeTe", "space_group": "I-42d", "property": "self-trapping of a carrier as a small polaron", "of": {"carrier": "hole"}, "method": {"name": "r²SCAN+rVV10 supercell at one k-point, searched from several distortions in PBEsol, with the carrier's self-interaction avoided by taking its energy from an orbital of the distorted, neutral cell and its forces from a run with a twentieth of it", "program": "VASP 6.6.1, with our DFT code for the permittivities", "known_error": "In 34 cases in oxides and halides, of which only three were free holes, it agreed with measurement on whether a carrier traps itself."}, "notes": ["A starting distortion around a single atom was calculated for Ga, Ge and Te.", "The values leave out spin–orbit coupling.", "The remaining notes are on the crystal's structure and ground state.", "Without spin–orbit coupling, a narrow gap in r²SCAN+rVV10 of a compound of Sb, Te, Hg or Tl can be too wide as well as too narrow.", "With spin–orbit coupling a gap in r²SCAN+rVV10 is usually too narrow, so it needn't be nearer the real one than the gap without."], "structure": {"cell": {"a": 5.934, "c": 11.879}, "sites": [["Ga", "8d", 0.2056, 0.25, 0.125], ["Ge", "4a", 0, 0, 0], ["Te", "4b", 0, 0, 0.5]], "relaxed_in": "r²SCAN+rVV10", "starting_structure": "a calculated one from the Alexandria database"}, "values": {"trapping_energy_eV": 0.0}, "ground_state": {"method": "r²SCAN+rVV10", "program": "our DFT code", "energy_above_hull_meV_per_atom": 0, "magnetic_order": "none"}, "notes_on_the_results": {"notes": ["The supercell has 48 atoms, and its images lie 11.1 Å apart. In that cell, at one mean-value k-point, away from Γ, VASP relaxed five starting distortions with PBEsol, in which none bound the hole, and then the likeliest of them with r²SCAN+rVV10. In r²SCAN+rVV10, at that k-point, the undistorted cell's highest filled orbital is 41% on Ge, 36% on Ga and 23% on Te, counting only what lies within spheres about the atoms.", "No self-trapped hole was found. From the likeliest starting structure it spread too far to count as localised in both functionals, even when the forces that it exerts on the atoms were artificially increased. So the trapping energy is given as 0. A large polaron, wider than the cell, isn't ruled out."]}, "run_times": {"this_property": ["Our DFT code, r²SCAN single point, 2 runs (8 atoms): 12 s (75 k-points) and 16 s (200 k-points) on 4 vCPUs (Intel Xeon).", "Our DFT code, r²SCAN single point with band energies, 2 runs (8 atoms, 147 k-points): 22 s (bands at 70 k-points) and 23 s (bands at 3 k-points) on 4 vCPUs (Intel Xeon).", "Our DFT code, r²SCAN DFPT Γ-point phonons, permittivity and Born charges with their ground state (8 atoms, 200 k-points, further k-points of its own for the field's response): 3.3 min on 4 vCPUs (AMD EPYC 9R45)."]}}